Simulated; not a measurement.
{"formula": "V3Al2", "space_group": "C2/c", "property": "magnetic ground state among collinear orders", "method": {"name": "r²SCAN", "program": "dft", "known_error": "On metals of V to Ni other than oxides and halides in our tests, it told rightly whether a magnet has a net moment or is an antiferromagnet in 82 of 96, made strong magnets' net moments 14% too large on average, and gave moments to 13 of 22 that have no magnetic order. Its competing phases and elements may have used any of our builds. Put on one zero, their energies agreed within 0.13 meV per atom in nine of ten, but about one magnetic run in fifty ended in another state."}, "structure": {"cell": {"a": 9.234, "b": 4.912, "c": 6.616, "beta": 111.62}, "sites": [["V", "4e", 0, 0.1352, 0.25], ["V", "8f", 0.0995, 0.3616, 0.9536], ["Al", "8f", 0.1967, 0.1585, 0.6485]], "relaxed_in": "r²SCAN", "starting_structure": "a calculated one from the Alexandria database"}, "values": {"magnetic_order": "none", "kind_of_order_is_decided_in_this_method": true, "net_moment_μB_per_formula_unit": 0.0}, "ground_state": {"method": "r²SCAN", "program": "dft", "energy_above_hull_meV_per_atom": 133}, "notes_on_the_results": {"notes": ["No lower state came from starting with parallel or opposed spins."]}}